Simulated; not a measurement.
{"formula": "Bi6O8S", "space_group": "R-3", "property": "point defect", "of": {"defect": "S vacancy"}, "method": {"name": "r²SCAN supercell at one k-point, searched from several starting structures in PBEsol, corrected for its size, and set against HSE06's band edges", "program": "VASP 6.6.1, with our DFT code for the band edges and the permittivity, and pydefect 0.10.1 for the correction", "known_error": "Seven anion vacancies' levels were 0.6 eV from measured ones on average; formation energies were 0.5 eV off for Schottky and Frenkel pairs, nearly all in halides, and a like calculation of neutral oxygen vacancies was 0.8 eV off."}, "notes": ["Charges from +2 to 0 were calculated, in a supercell of 60 atoms whose images lie 10.5 Å apart. There, at one mean-value k-point, away from Γ, VASP relaxed five defect structures with PBEsol, and then, with r²SCAN, the best at each charge that the defect held. A relaxation stops, often at its first step in the second functional, once it is predicted to gain under 4 meV more in the first or 8 meV in the second, and that gain is counted. One that runs out of steps may have up to 50 meV left. The size correction (after Kumagai and Oba) uses a static permittivity of 26 to 36 by axis.", "The band edges are HSE06's, by our DFT code, 2.9 eV apart. Aligned by the mean electrostatic potential, HSE06's valence-band top lies 0.38 eV below r²SCAN's, and its conduction-band bottom 0.16 eV above r²SCAN's, whose gap is 2.37 eV with the supercell's settings. These values leave out spin–orbit coupling, which narrows the ground state's gap by 0.24 eV. Unless it is said below, a deep level stays put while those edges move, so its depth changes by that edge's shift.", "The remaining notes are on the crystal's structure and ground state.", "With spin–orbit coupling a gap in r²SCAN is usually too narrow, so it needn't be nearer the real one than the gap without."], "caution": "Some of these results are doubtful; see the notes after them.", "structure": {"cell": {"a": 6.885, "c": 20.487}, "sites": [["Bi", "18f", 0.0004, 0.3203, 0.428], ["O", "6c", 0, 0, 0.404], ["O", "18f", 0.0529, 0.6417, 0.8002], ["S", "3a", 0, 0, 0]], "relaxed_in": "r²SCAN", "starting_structure": "a calculated one from the Alexandria database"}, "values": {"stable_charges": null, "transition_levels": null, "formation_energy_with_fermi_level_at_valence_band_top_eV": null, "formation_energy_with_fermi_level_in_mid_gap_eV": null}, "ground_state": {"method": "r²SCAN", "program": "our DFT code", "energy_above_hull_meV_per_atom": 26, "magnetic_order": "none"}, "notes_on_the_results": {"notes": ["The defect's levels aren't settled, since the perfect crystal itself gains by the distortion that the defect sets off.", "What follows is what came out all the same, and none of it is settled. Started from the distortion around one of the defect's states, the perfect supercell falls by 0.16 eV in PBEsol, and each state's energy may hold a gain of that kind. As the Fermi level rises through the gap, the defect's charge goes from +2 to +1, then 0. (+2/+1) lies 2.43 eV above the valence-band top and 0.47 eV below the conduction-band bottom. (+1/0) lies 2.50 eV above the valence-band top and 0.40 eV below the conduction-band bottom.", "At a charge of +2, its 6 nearest Bi (at first 3.04 Å away) move about 0.15 Å outwards, and its 6 nearest O (at first 3.30 Å away) move by under 0.05 Å on average. At a charge of +1, with one unpaired electron and 54% of the atoms' spin on six Bi, its 6 nearest Bi (at first 3.04 Å away) move about 0.1 Å outwards, and its 6 nearest O (at first 3.30 Å away) move by under 0.05 Å on average. At a charge of 0, its 6 nearest Bi (at first 3.04 Å away) move by under 0.05 Å on average, and its 6 nearest O (at first 3.30 Å away) move by under 0.05 Å on average.", "Formation energy, not settled: 0.09 eV with the Fermi level in mid-gap (−2.81 eV at the valence-band top and 2.13 eV at the conduction-band bottom), under the conditions of growth that favour the defect most, with a chemical potential, counted from the element at 0 K, of −0.94 eV for S, in equilibrium with elemental Bi, solid Bi₂O₂S from the Materials Project and solid Bi₁₄O₂₀(SO₄) from the Materials Project. Where the energy is below zero, the defect would form until it had moved the Fermi level. These energies put the crystal 26 meV per atom above its competing phases of other formulas, which is within the functional's error, so it is taken as level with them, which narrows the chemical potentials' range or fixes them.", "At a charge of +1 the defect can capture a hole from the valence-band top, which frees 2.43 eV. Its luminescence isn't settled, since its levels aren't, so these numbers are only for information. The atoms then move, by 3.6 amu^½ Å in mass-weighted distance, and give 0.50 eV to phonons, so the emission peaks at 1.93 eV. Of that relaxation, 0.22 eV is the correction for the cell's size, mostly for the ions' polarisation beyond it. The motion and its forces are only those within the cell. By the forces that set off that motion, the phonons' mean energy is 37 meV, and so the Huang–Rhys factor is 14. That makes the band 0.32 eV wide at half its height in the cold, and 0.41 eV at 300 K. The two states' parabolas cross 1.9 eV up, which is the classical barrier to capture without light. Any error in HSE06's gap passes into these energies.", "No run was made at a negative charge, since the search stops where PBEsol shows no level of the defect's own for more electrons, so such a state isn't ruled out.", "The remaining notes are on the crystal's structure and ground state.", "The crystal's relaxation moved far from the starting structure.", "Without spin–orbit coupling, a wide gap in r²SCAN of an oxide of Bi is typically within about 10% of the measured edge of absorption."]}, "run_times": {"this_property": ["Our DFT code, r²SCAN single point (15 atoms, 50 k-points): 8 s on 4 vCPUs (AMD EPYC).", "Our DFT code, r²SCAN single point (15 atoms, 196 k-points): 7 s on 16 vCPUs (AMD EPYC).", "Our DFT code, HSE06 single point with band energies (15 atoms, 50 k-points, bands at 2 k-points): 69 s on 16 vCPUs (AMD EPYC).", "Our DFT code, r²SCAN single point with band energies (15 atoms, 81 k-points, bands at 4 k-points): 12 s on 4 vCPUs (AMD EPYC).", "Our DFT code, r²SCAN DFPT Γ-point phonons, permittivity and Born charges with their ground state (15 atoms, 4×4×4 k-mesh, further k-points of its own for the field's response): 47 s on 16 vCPUs (AMD EPYC).", "pydefect, finite-size charge corrections, 8 runs: 2 to 3 s each on 4 vCPUs (AMD EPYC), summing to 22 s.", "Its runs, timed or not, include those on the perfect crystal, and any on an element, but not those behind its hull of competing phases."]}}